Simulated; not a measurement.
{"formula": "Tl2BrCl", "space_group": "P4/mmm", "property": "relaxed structure and formation energy", "method": {"name": "r²SCAN+rVV10", "program": "our DFT code"}, "notes": ["A learned potential took the relaxation's first steps, and DFT finished it. No distortion of lower symmetry was looked for, except any that an order of spins or orbitals brings, so the crystal may be unstable against one.", "The values with spin–orbit coupling rest on a further run, with no atom moved. All the others leave it out. In our tests on six compounds, our DFT code and VASP differed by 0.01 eV per atom on average in the coupling's effect on the formation energy.", "The hull is built from a list of measured and predicted phases of these elements, in the same method. Most of those were relaxed by a learned potential and then loosely by DFT, which in a few left the potential's cell as it was.", "Without spin–orbit coupling, which lowers free atoms of Tl, Pb, Bi and Po, the cohesive energy is too high.", "A label such as Tl1 counts that element's sites, in the structure's order.", "The formation energy is relative to hcp Tl, solid Br₂ and Cl₂ molecules.", "Without spin–orbit coupling, the gap in r²SCAN+rVV10 of a halide of Tl or Pb is typically about 10% too narrow.", "With spin–orbit coupling a gap in r²SCAN+rVV10 is usually too narrow, so it needn't be nearer the real one than the gap without."], "caution": "Some of these results are doubtful; see the notes after them.", "values": {"formation_energy_eV_per_atom": -1.039, "energy_above_hull_meV_per_atom": 45, "cohesive_energy_eV_per_atom": 2.91, "band_gap_eV": 2.23, "gap_is_direct": true, "least_direct_gap_eV": 2.23, "density_g_per_cm3": 6.36, "volume_Å3_per_atom": 34.2, "magnetic_order": "none", "formation_energy_with_spin_orbit_eV_per_atom": -0.953, "band_gap_with_spin_orbit_eV": 2.0, "least_direct_gap_with_spin_orbit_eV": 2.0, "dimensions_of_bonding": 3, "is_polar": false, "nearest_neighbours_Å": {"Tl–Br": 3.25, "Tl–Cl": 3.25}, "neighbours": {"Tl1": "4 Cl at 3.25 Å and 2 Br at 3.25 Å [TlCl₄Br₂ octahedron]", "Tl2": "4 Br at 3.25 Å and 2 Cl at 3.25 Å [TlBr₄Cl₂ octahedron]", "Br": "6 Tl at 3.25 Å", "Cl": "6 Tl at 3.25 Å"}, "lowest_mixture_of_other_formulas": [{"formula": "TlBr", "space_group": "Pm-3m", "share_of_atoms": 0.5, "formation_energy_eV_per_atom": -0.954, "structure_is_from": "the Materials Project"}, {"formula": "TlCl", "space_group": "Pm-3m", "share_of_atoms": 0.5, "formation_energy_eV_per_atom": -1.214, "structure_is_from": "the Materials Project"}], "energy_above_that_mixture_meV_per_atom": 45}, "structure": {"cell": {"a": 4.59, "c": 6.493}, "sites": [["Tl", "1a", 0, 0, 0], ["Tl", "1d", 0.5, 0.5, 0.5], ["Br", "1b", 0, 0, 0.5], ["Cl", "1c", 0.5, 0.5, 0]], "relaxed_in": "r²SCAN+rVV10", "before_relaxation": {"source": "a calculated one from the Open Quantum Materials Database", "space_group": "P4/mmm", "cell": {"a": 4.689, "c": 6.636}, "sites": [["Tl", "1a", 0, 0, 0], ["Tl", "1d", 0.5, 0.5, 0.5], ["Br", "1b", 0, 0, 0.5], ["Cl", "1c", 0.5, 0.5, 0]]}}, "repeats": [{"of": "relaxation and ground state", "report": ["VASP relaxed Tl₂BrCl again in r²SCAN+rVV10, from our DFT code's structure but with its own starting spins, with VASP's own PAW files and energies of the elements. Our DFT code's values are in brackets.", "It has space group P4/mmm, with a = 4.593 Å (4.590 Å), c = 6.499 Å (6.493 Å).", "Formation energy: −1.044 eV per atom (−1.039).", "Volume: 34.27 Å³ per atom (34.20).", "Gap: 2.25 eV (2.23)."], "run_times": {"this_calculation": ["The learned potential PET-OMat, finite-difference Hessian to precondition DFT's relaxation, 2 runs (4 atoms): 9 to 11 s each on 4 vCPUs (Intel Xeon)."]}}], "notes_on_the_results": {"notes": ["Through its 2 Br and 4 Cl, Tl1 shares edges with 12 Tl, and corners with 6 Tl (Tl–Cl/Br–Tl 180°). Through its 4 Br and 2 Cl, Tl2 shares edges with 12 Tl, and corners with 6 Tl (Tl–Br/Cl–Tl 180°).", "Another structure of this formula, one from Alexandria in space group R-3m, lies 8 meV per atom below the crystal. That structure has a formation energy of −1.048 eV per atom and 34.0 Å³ per atom, and is listed with 4 atoms in its primitive cell. On its own mesh of k-points, that structure's gap is 2.4 eV in r²SCAN+rVV10.", "No moments survive from a start with parallel spins.", "The band gap is direct, at R."], "on_the_method": {"known_error": "On compounds with a large volume per atom in our tests, it missed measured formation enthalpies by 0.06 eV per atom and volumes by 1.7% on average. Its competing phases and elements may have used any of our builds. Put on one zero, their energies agreed within 0.13 meV per atom in nine of ten, but about one magnetic run in fifty ended in another state."}}, "run_times": {"relaxation_and_ground_state": ["The learned potential PET-MAD, first guess at the structure, which DFT may not use (4 atoms): 14 s on 4 vCPUs (AMD EPYC).", "Our DFT code, r²SCAN+rVV10 single point, 2 runs (4 atoms): 5 s (75 k-points) and 8 s (64 k-points, spin-polarised) on 4 vCPUs (Intel Xeon).", "Our DFT code, r²SCAN+rVV10 relaxation, 2 runs (4 atoms): 9 s (64 k-points, 5 steps) and 10 s (256 k-points, 4 steps) on 4 vCPUs.", "Our DFT code, r²SCAN+rVV10 single point with band energies, 2 runs (4 atoms, 64 k-points): 5 s (bands at 12 k-points) and 8 s (bands at 66 k-points) on 4 vCPUs.", "Our DFT code, r²SCAN+rVV10+SOC single point with band energies (4 atoms, 75 k-points, bands at 9 k-points): 7 s on 4 vCPUs (AMD EPYC).", "Our DFT code, r²SCAN+rVV10+SOC single point with band energies (4 atoms, 75 k-points, with a search for the band edges over many further k-points): 5 s on 16 vCPUs (AMD EPYC).", "Together these used 5.7 vCPU-minutes."]}}